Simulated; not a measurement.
{"material": "amorphous Ta₀.₈Tb₀.₂O₂.₃ on 4H-SiC", "family": "amorphous insulators on GaN and silicon carbide", "design": {"channel": "4H-SiC", "host": "Ta", "guest": "Tb", "share": 0.2, "nitrogen": 0}, "what": "one cell of amorphous Ta₀.₈Tb₀.₂O₂.₃", "formula": "Ta24Tb6O69", "method": "Quenched from the melt with the learned potential PET-MAD, which also gave the vibrations, and relaxed with its cell in r²SCAN (our DFT code). The gap with vibrations is from one snapshot, so its difference from the gap at rest is noisy. A gap is at Γ. It passes over one filled level for every 20 anions, and up to as many empty ones that are spread over fewer than ten atoms. The optical permittivity is from r²SCAN in VASP.", "check_against_measurements": {"summary": "Barriers for holes were compared with 18 photoemission values from three groups, mostly of simple oxides on GaN. A change of insulator within one group's values was 0.63 eV off, against 1.03 eV for predicting no change, but among the metal oxides alone it was hardly better than predicting no change. Barriers for electrons failed the same check (1.6 eV off, no better than no change), and oxynitrides, the interface's own dipole and the other properties are unchecked.", "properties": {"barrier for holes": {"bar": "missed, with an error in a change of 0.63 eV, where 0.5 was allowed and predicting no change gives 1.03", "least_change_taken_as_resolved": "0.65 eV"}}, "failed": {"barrier for electrons": "an error in a change of 1.63 eV, against a bar of 0.50 and 1.60 for predicting no change"}}, "known_limit": "Against 12 measured cases on GaN and SiC, ten of this method's conduction edges were within about 0.8 eV, as often high as low. MgO's was about 3 eV too low, and that of an oxide of Al and Ti 1.5 eV too high. So a change in the barrier for electrons between insulators was no better than predicting none. Where our DFT code holds a lanthanide's 4f shell in the core, it uses pslibrary's PAW files with an added f projector. That projector was set by agreement with VASP, so a repeat in VASP isn't wholly independent.", "caveats": ["The learned potential treated Tb as Y. DFT has Tb with its 4f shell in the core, so the edges leave out any 4f levels.", "By our own rule, a cell is partly crystallised if its cations' strongest Bragg peak is over half a perfect crystal's. Glassy ones have 0.15 to 0.4 of it, and some lie between.", "The hybrid's gaps of these glasses can miss those of real films by about 2 eV either way. Silica's is 9.9 eV against a measured 8.9 (Afanas'ev and Stesmans, 2000), and MgO's barriers on GaN are 2.3 eV for holes and 0.1 for electrons, against a measured 1.2 and 2.8 (Supardan and colleagues, 2019)."], "quench_ps": 13.8, "partly_crystallised": false, "density_g_cm3": 7.101, "optical_permittivity_zz": 3.68, "gap_ev": {"r2scan": 3.935, "hse06": 5.0, "dielectric_dependent_pbe0": 5.968, "dielectric_dependent_pbe0_with_vibrations": 5.714}, "cations": {"Ta": {"anions_around": 5.542, "median_bond_angstrom": 1.959}, "Tb": {"anions_around": 7.0, "median_bond_angstrom": 2.35}}, "largest_force_left_ev_angstrom": 0.04, "structure_from_learned_potential": {"lattice_angstrom": [[11.446, 0.0, 0.0], [0.0, 11.446, 0.0], [0.0, 0.0, 11.446]], "sites_fractional": [["O", 0.3274, 0.147, 0.8199], ["Tb", 0.2964, 0.8222, 0.9919], ["O", 0.8697, 0.8369, 0.0961], ["O", 0.3414, 0.3833, 0.2079], ["Ta", 0.8027, 0.6444, 0.3684], ["O", 0.1741, 0.0663, 0.3699], ["O", 0.9354, 0.5161, 0.7685], ["Ta", 0.4846, 0.6892, 0.7429], ["O", 0.1055, 0.5213, 0.1461], ["O", 0.4935, 0.0203, 0.6896], ["Ta", 0.5997, 0.7532, 0.1327], ["O", 0.3488, 0.5849, 0.7789], ["O", 0.6141, 0.2473, 0.658], ["O", 0.3727, 0.2155, 0.5996], ["O", 0.3838, 0.9997, 0.4831], ["Ta", 0.0335, 0.3877, 0.7626], ["Ta", 0.4741, 0.1831, 0.7244], ["Ta", 0.0525, 0.9633, 0.3394], ["O", 0.4904, 0.5438, 0.3274], ["Ta", 0.4802, 0.8936, 0.5585], ["O", 0.9454, 0.6605, 0.2903], ["O", 0.0973, 0.5157, 0.3818], ["O", 0.8053, 0.7167, 0.5216], ["Ta", 0.5627, 0.4321, 0.6317], ["O", 0.1776, 0.2831, 0.477], ["O", 0.6276, 0.9081, 0.1185], ["O", 0.2928, 0.5395, 0.9966], ["O", 0.5837, 0.8123, 0.6899], ["O", 0.4678, 0.7739, 0.4395], ["O", 0.6034, 0.3597, 0.2468], ["O", 0.7629, 0.3944, 0.0194], ["O", 0.4541, 0.7783, 0.8801], ["Ta", 0.8725, 0.2576, 0.0014], ["O", 0.7566, 0.0327, 0.326], ["O", 0.9383, 0.8468, 0.8397], ["O", 0.3425, 0.442, 0.4449], ["O", 0.8217, 0.9275, 0.6566], ["O", 0.5388, 0.1478, 0.8784], ["O", 0.0001, 0.294, 0.0816], ["O", 0.7809, 0.4976, 0.3956], ["Ta", 0.3816, 0.1465, 0.9879], ["Ta", 0.2852, 0.1432, 0.4758], ["Ta", 0.4063, 0.4705, 0.9014], ["O", 0.9777, 0.0193, 0.2137], ["O", 0.6905, 0.6883, 0.0044], ["O", 0.7416, 0.1953, 0.0965], ["Tb", 0.796, 0.0085, 0.1412], ["O", 0.2568, 0.6093, 0.5314], ["Ta", 0.1062, 0.6026, 0.99], ["Tb", 0.1991, 0.6889, 0.691], ["O", 0.171, 0.7067, 0.8816], ["O", 0.5496, 0.3767, 0.4858], ["O", 0.4091, 0.984, 0.9928], ["O", 0.1, 0.4493, 0.9173], ["O", 0.5717, 0.556, 0.8036], ["O", 0.7668, 0.1257, 0.7674], ["O", 0.3664, 0.7894, 0.6502], ["Ta", 0.8378, 0.7703, 0.9576], ["Ta", 0.6184, 0.3221, 0.0939], ["O", 0.4543, 0.3706, 0.7487], ["O", 0.205, 0.0654, 0.6164], ["O", 0.3422, 0.3267, 0.9433], ["Ta", 0.4475, 0.3703, 0.3253], ["O", 0.8718, 0.3127, 0.841], ["O", 0.8975, 0.0907, 0.9666], ["O", 0.5379, 0.4411, 0.0055], ["O", 0.4429, 0.7445, 0.1177], ["Ta", 0.169, 0.0856, 0.7722], ["O", 0.786, 0.6937, 0.7883], ["O", 0.1111, 0.8146, 0.3171], ["O", 0.4986, 0.2112, 0.0926], ["O", 0.1107, 0.2414, 0.8142], ["O", 0.0034, 0.0546, 0.7436], ["O", 0.3919, 0.2169, 0.3694], ["Tb", 0.1967, 0.3506, 0.0782], ["O", 0.6787, 0.7032, 0.2717], ["Ta", 0.3943, 0.6266, 0.4265], ["O", 0.2477, 0.1623, 0.072], ["Tb", 0.7665, 0.5135, 0.8569], ["O", 0.7921, 0.1658, 0.5342], ["O", 0.9453, 0.3095, 0.6353], ["O", 0.2754, 0.6503, 0.3102], ["O", 0.1414, 0.4643, 0.6587], ["O", 0.632, 0.944, 0.5048], ["Ta", 0.7792, 0.0125, 0.4805], ["Ta", 0.117, 0.6491, 0.2609], ["Tb", 0.5572, 0.9463, 0.8623], ["Ta", 0.8715, 0.0058, 0.8196], ["O", 0.9401, 0.6353, 0.9763], ["Ta", 0.869, 0.7677, 0.666], ["O", 0.1993, 0.9555, 0.8644], ["O", 0.023, 0.7405, 0.64], ["O", 0.7267, 0.4243, 0.6811], ["O", 0.7414, 0.9173, 0.908], ["O", 0.9368, 0.9519, 0.4568], ["Ta", 0.1851, 0.4459, 0.4958], ["O", 0.4993, 0.5839, 0.585], ["Ta", 0.7923, 0.26, 0.6732], ["O", 0.1534, 0.7266, 0.1067]]}, "structure_after_r2scan": {"lattice_angstrom": [[11.669, 0.225, -0.3], [0.225, 11.332, 0.041], [-0.3, 0.041, 11.331]], "sites_fractional": [["O", 0.3264, 0.1308, 0.8245], ["Tb", 0.3022, 0.803, 0.994], ["O", 0.8825, 0.8315, 0.085], ["O", 0.34, 0.3871, 0.2089], ["Ta", 0.7997, 0.6877, 0.352], ["O", 0.1766, 0.0801, 0.3549], ["O", 0.9363, 0.5079, 0.7448], ["Ta", 0.5017, 0.6874, 0.7501], ["O", 0.1033, 0.527, 0.1515], ["O", 0.4954, 0.0261, 0.6944], ["Ta", 0.5878, 0.7421, 0.0931], ["O", 0.363, 0.6042, 0.802], ["O", 0.6013, 0.2435, 0.6646], ["O", 0.355, 0.219, 0.6103], ["O", 0.3796, 0.0076, 0.4872], ["Ta", 0.0322, 0.3748, 0.764], ["Ta", 0.4664, 0.1876, 0.7329], ["Ta", 0.0479, 0.9868, 0.3391], ["O", 0.4779, 0.5532, 0.3346], ["Ta", 0.4832, 0.9022, 0.5622], ["O", 0.9383, 0.678, 0.2778], ["O", 0.0925, 0.5408, 0.3903], ["O", 0.8132, 0.7812, 0.5013], ["Ta", 0.5626, 0.4304, 0.6434], ["O", 0.1796, 0.2997, 0.4577], ["O", 0.618, 0.8986, 0.0808], ["O", 0.2822, 0.5369, 0.0055], ["O", 0.5909, 0.8146, 0.7031], ["O", 0.4626, 0.7784, 0.4473], ["O", 0.5975, 0.3608, 0.2512], ["O", 0.7478, 0.3852, 0.0204], ["O", 0.4963, 0.762, 0.9079], ["Ta", 0.8734, 0.2578, 0.0218], ["O", 0.7677, 0.9308, 0.32], ["O", 0.938, 0.8379, 0.8313], ["O", 0.3397, 0.4518, 0.4491], ["O", 0.8293, 0.9351, 0.6568], ["O", 0.5331, 0.1472, 0.8906], ["O", 0.9997, 0.2931, 0.1072], ["O", 0.7868, 0.5501, 0.4143], ["Ta", 0.3776, 0.1387, 0.9962], ["Ta", 0.2818, 0.158, 0.4665], ["Ta", 0.3915, 0.4633, 0.9114], ["O", 0.9567, 0.0435, 0.2168], ["O", 0.7066, 0.6726, 0.9873], ["O", 0.7395, 0.1896, 0.1132], ["Tb", 0.7884, 0.9929, 0.1355], ["O", 0.2573, 0.6171, 0.5523], ["Ta", 0.107, 0.5974, 0.9902], ["Tb", 0.2097, 0.737, 0.7018], ["O", 0.1647, 0.7006, 0.8811], ["O", 0.5516, 0.3832, 0.4907], ["O", 0.4004, 0.9736, 0.994], ["O", 0.0999, 0.4409, 0.9187], ["O", 0.5985, 0.5499, 0.7879], ["O", 0.7819, 0.1369, 0.7562], ["O", 0.3838, 0.7986, 0.6613], ["Ta", 0.8383, 0.7616, 0.949], ["Ta", 0.6145, 0.3126, 0.1006], ["O", 0.4511, 0.3759, 0.7589], ["O", 0.1881, 0.0729, 0.5969], ["O", 0.3302, 0.3189, 0.9468], ["Ta", 0.4474, 0.3814, 0.331], ["O", 0.8988, 0.3236, 0.8739], ["O", 0.8909, 0.0912, 0.9723], ["O", 0.5245, 0.4404, 0.01], ["O", 0.4365, 0.7322, 0.1227], ["Ta", 0.178, 0.0727, 0.7559], ["O", 0.7934, 0.6878, 0.7716], ["O", 0.0954, 0.832, 0.3126], ["O", 0.4967, 0.2041, 0.1012], ["O", 0.1202, 0.2269, 0.8059], ["O", 0.0172, 0.0379, 0.7693], ["O", 0.3953, 0.2256, 0.3775], ["Tb", 0.1901, 0.3439, 0.0883], ["O", 0.6737, 0.7012, 0.2344], ["Ta", 0.3857, 0.6342, 0.438], ["O", 0.2486, 0.1537, 0.0789], ["Tb", 0.7854, 0.5026, 0.8516], ["O", 0.7695, 0.1437, 0.5003], ["O", 0.9299, 0.2856, 0.6452], ["O", 0.2631, 0.6686, 0.3232], ["O", 0.1397, 0.4374, 0.6593], ["O", 0.6264, 0.9496, 0.5072], ["Ta", 0.7828, 0.9731, 0.4769], ["Ta", 0.1077, 0.6638, 0.2613], ["Tb", 0.5612, 0.945, 0.8715], ["Ta", 0.8766, 0.0088, 0.8228], ["O", 0.9414, 0.6232, 0.9631], ["Ta", 0.8818, 0.7695, 0.6679], ["O", 0.2245, 0.9169, 0.8127], ["O", 0.0285, 0.7332, 0.6345], ["O", 0.7283, 0.4108, 0.6703], ["O", 0.7507, 0.9202, 0.9006], ["O", 0.9536, 0.9852, 0.4671], ["Ta", 0.1859, 0.4615, 0.5025], ["O", 0.4909, 0.5862, 0.5948], ["Ta", 0.7782, 0.2449, 0.6322], ["O", 0.1503, 0.7304, 0.1037]]}, "run_times": ["r²SCAN and HSE06 on the channel's crystal in our DFT code (8 atoms): 8 s on 16 vCPUs (Intel Xeon).", "melt, quench and vibrations of the glass with PET-MAD, 6 runs (99 atoms): 1,181 to 1,871 s each on 4 vCPUs (AMD EPYC, Intel Xeon).", "r²SCAN relaxation of the glass in our DFT code, 6 runs (99 atoms): 230 to 489 s each on 16 vCPUs (AMD EPYC, Intel Xeon).", "levels of the glass in our DFT code, once with HSE06 and twice with dielectric-dependent PBE0, 6 runs (99 atoms): 215 to 563 s each on 16 vCPUs (AMD EPYC, Intel Xeon).", "melt and quench of the insulator on the channel with PET-MAD, 10 runs (279 atoms): 994 to 2,806 s each on 16 vCPUs (AMD EPYC).", "r²SCAN relaxation of the stack in our DFT code, 10 runs (375 atoms): 221 to 491 s each on 16 vCPUs (AMD EPYC, Intel Xeon)."]}